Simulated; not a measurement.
{"formula": "RbSnI3", "space_group": "Pnma", "property": "Mössbauer parameters", "of": {"nucleus": "119Sn"}, "method": {"name": "r²SCAN+rVV10", "program": "dft", "known_error": "In our tests its isomer shifts missed 27 measured ones by 0.12 mm/s on average, and its splittings were typically a quarter off, and too large for tin(II)."}, "notes": ["The parameters are for atoms at rest. Velocities are for the γ ray of 23.87 keV. The splitting has the sign of eQVzz, for the excited level's tabulated quadrupole moment Q of −132 mb (Stone, IAEA, INDC(NDS)-0833, 2021).", "The isomer shift is against CaSnO₃ or SnO₂, from the density at the nucleus by a straight line that is fitted to the measured shifts of 27 sites. How well it ranks similar crystals hasn't been tested.", "Spin–orbit coupling is left out, which can move the gradients at and beside Sn and I. In our tests it moved some heavy elements' by next to nothing, and Bi's in Bi₂Se₃ by over half.", "The remaining notes are on the crystal's structure and ground state.", "The gap of a halide in r²SCAN+rVV10 is typically 25 to 35% too narrow, by our tests.", "With spin–orbit coupling a gap in r²SCAN+rVV10 is usually too narrow, so it needn't be nearer the real one than the gap without."], "caution": "The crystal's structure or ground state is in some doubt; see the notes after the results.", "values": {"sites": {"Sn": {"isomer_shift_mm_per_s": 4.01, "quadrupole_splitting_mm_per_s": 0.41, "Vzz_1e21_V_per_m2": -4.79, "asymmetry": 0.35, "Vzz_axis": "towards a neighbouring I"}}}, "structure": {"cell": {"a": 10.176, "b": 4.698, "c": 17.258}, "sites": [["Rb", "4c", 0.0864, 0.25, 0.1715], ["Sn", "4c", 0.3403, 0.25, 0.9398], ["I", "4c", 0.1972, 0.25, 0.7883], ["I", "4c", 0.3395, 0.25, 0.5053], ["I", "4c", 0.4708, 0.25, 0.1203]], "relaxed_in": "r²SCAN+rVV10", "starting_structure": "a measured one from the Crystallography Open Database"}, "ground_state": {"method": "r²SCAN+rVV10", "program": "dft", "energy_above_hull_meV_per_atom": 0, "magnetic_order": "none"}, "notes_on_the_results": {"notes": ["By Löwdin's projections, Sn's valence shell holds 1.97 s and 1.68 p electrons, of which the p orbital along the axis of Vzz holds 0.58 electrons, and the two across it 0.55 each on average. These counts move charge from anions to cations, so they compare only between sites with like neighbours, and to about 0.03 electron. In our tests an imbalance of under 0.2 electron followed the gradient poorly. In a few test crystals an s electron was worth about +3.6 mm/s of shift, and a p electron −0.4.", "The remaining notes are on the crystal's structure and ground state.", "Learned potentials relaxed some other structures of this formula and put them higher, and DFT didn't calculate them, so one may still be lower.", "The ground state's band edges weren't searched for again with spin–orbit coupling, so its gap with that may be too wide."]}, "run_times": {"this_property": ["r²SCAN+rVV10 single point with electric field gradients (20 atoms, 60 k-points): 22 s on 16 vCPUs (AMD EPYC).", "r²SCAN+rVV10 single point (20 atoms, 60 k-points): 36 s on 16 vCPUs (AMD EPYC).", "Together these used 15 vCPU-minutes."]}}